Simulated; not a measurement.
{"formula": "CoSeO3·H2O", "space_group": "P2_1/c", "property": "band gap", "method": {"name": "HSE06, without phonons or spin–orbit coupling", "program": "dft", "known_error": "In our tests on 44 magnetic insulators of 3d metals, HSE06 missed the measured gap, mostly an edge of absorption, by 0.7 eV on average, and was usually too wide."}, "notes": ["HSE06's band edges were sought on its k-mesh, at points where the ground state's bands lie at or near their edges, and where its own levels pointed to a narrower gap. So a place that symmetry doesn't fix is usually taken from those bands, and is only rough.", "Excitations within a partly filled d shell can absorb light far below this gap.", "Coordinates of k are in the reciprocal axes of the conventional cell.", "The remaining notes are on the crystal's structure and ground state.", "r²SCAN+U+rVV10 can choose the wrong magnetic order, or give one to a crystal that really has none."], "values": {"band_gap_eV": 4.67, "gap_type": "indirect", "valence_top_at": "Γ", "conduction_bottom_at": "near k = (0.38, 0.5, −0.1)", "least_direct_gap_eV": 4.71, "least_direct_gap_at": "zone-boundary point k = (0.5, 0.5, 0)", "sizes_of_the_largest_moments_within_atomic_spheres_μB": {"Co": 2.62}}, "structure": {"cell": {"a": 5.657, "b": 4.761, "c": 13.16, "beta": 103.16}, "sites": [["Co", "4e", 0.2383, 0.1829, 0.2315], ["H", "4e", 0.0255, 0.7093, 0.612], ["H", "4e", 0.3015, 0.7348, 0.1279], ["Se", "4e", 0.3317, 0.7316, 0.9016], ["O", "4e", 0.0676, 0.5859, 0.827], ["O", "4e", 0.1789, 0.6163, 0.6118], ["O", "4e", 0.309, 0.0708, 0.8696], ["O", "4e", 0.4836, 0.0865, 0.6747]], "relaxed_in": "r²SCAN+U+rVV10 (U = 2.3 eV on Co)", "starting_structure": "a calculated one from the Materials Project"}, "ground_state": {"method": "r²SCAN+U+rVV10", "program": "dft", "energy_above_hull_meV_per_atom": 8, "band_gap_eV": 3.52, "magnetic_order": "antiferromagnetic"}, "run_times": {"this_property": ["HSE06 single point with band energies (32 atoms, 18 k-points, bands at 7 k-points, spin-polarised): 2.0 min on 16 vCPUs (AMD EPYC)."]}}